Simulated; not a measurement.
{"film": "amorphous In–Ga–Zn oxide (In:Ga:Zn = 3:2:1)", "defect": "one added H", "series": "Added H atoms in amorphous In–Ga–Zn oxide (In:Ga:Zn = 3:2:1), from site to site", "method": "Plane-wave PAW DFT in our DFT code, at the one k-point (¼, ¼, ¼) and at the film's own fixed lattice. r²SCAN found the structures, with the middle of a smooth cutoff at 330 eV in the searches and then at 540 eV. HSE06, DD-PBE0 and HISS are single points at those structures, at 510 eV. DD-PBE0 has 1/ε∞ = 0.267 of exact exchange, by the film's calculated ε∞, and HISS is a double range-separated hybrid. An even number of electrons was relaxed without spin, and then tested for a lower magnetic state in r²SCAN, but in the hybrids only at saddles with a narrow gap. \"HSE06, relaxed\" is no single point, but has each structure converged again in HSE06. At each charge DFT relaxed starting structures about the site, and for a full shell that stayed there a learned potential proposed more. The lowest form at the site was taken, which needn't be the lowest in the cell. Where hops were searched, it then settled, step by step, into any lower minimum that it reaches with its electrons kept, either over less than 0.2 eV or, if that minimum is no hop away, by a way no higher than its lowest hop. Values are for the settled form unless they say otherwise. H was searched throughout one sphere, of radius 3.5 Å about an O, so its forms lie at different places. At +1 it's a hydroxyl. At −1 it was searched as H⁻ on metal, and separately as a hydroxyl beside two electrons that metals trap within 4.2 Å of the H, and a level takes the lower of those in each method unless it says otherwise. That second search mostly began by drawing two metals together as the O between them made way. It had no learned potential, hops or settling, so how fast its form arises is unknown, and charge 0 wasn't started from it. A hop moves an O or H by over 1.5 Å to another site, or changes what an H is bonded to. It keeps any trapped electrons at every minimum and saddle on its way, and in r²SCAN has a barrier back of at least 0.15 eV. Its barrier is r²SCAN's highest saddle over the start, with no zero-point energy or correction for images. Where it has several, those within 0.1 eV of that one were tested too, and some lower ones, as where its prefactor is large. Its rate adds the waiting time over any of them that lengthens the wait by a quarter or more in some method. An untested one may still be the slowest. A rate is along that one way, and counts no time in any minimum but the start. A hop's end may fall further. A single hop may be undone, so these aren't the activation energies of diffusion. Climbing-image nudged elastic bands (NEBs) ran towards the likeliest neighbouring minima. A saddle was sought at each hump, and any that converged was relaxed down both sides, until saddles, or NEBs with no hump, joined the two ends, or a few rounds had run. The lowest hops found are given, with each sort of end in turn. Rates are from harmonic transition-state theory with quantum modes and no thermal expansion, times Skodje and Truhlar's tunnelling factor for a parabolic barrier. A prefactor is one saddle's rate divided by exp(−barrier/kT), so it includes the zero-point energy, which the barrier leaves out. Every method's rate has r²SCAN's prefactor, in which any other mode within 15 cm⁻¹ of zero counts as 15. The modes are the whole cell's, at the lower cutoff. Structures and charges are r²SCAN's. In, Ga and Zn count as bonded to O within 2.65, 2.35 and 2.5 Å, and to H within 2.45, 2.2 and 2.25. A bond to O is broken or made if it passes that by 0.15 Å on both sides. Coordinates are in Å from the O, the vacant site, the H or the middle of two H.", "film's_making": "The film is modelled by 8 cubic, periodic and stoichiometric cells of 174 atoms, with no surface and no hydrogen of their own. A learned potential cooled each from a melt, at 10 K/ps from 1,900 to 700 K, at no pressure. r²SCAN relaxed the cells to zero pressure, though a cube keeps a shear stress of about 1 GPa, and aged them: it put a vacancy (neutral, and +2) or a proton at each O, or a hydride beside each metal atom, relaxed, undid that and relaxed again, and kept any form that was over 0.04 eV lower with no O–O or metal–metal bond. A wider search can still find lower ones. A sputtered or ALD film isn't made so, and its structure may differ.", "known_errors": "At 34 sites r²SCAN's search was repeated with twice the effort and another seed. Of their 50 lowest barriers, 37 stayed within 0.05 eV. The rest moved by a median of 24%, and three several-fold, mostly as the defect began in another form. At the full cutoff and with opposite finite differences, 12 hops' r²SCAN prefactors moved by 0.08 of a decade (root mean square; 20%), but the harmonic approximation itself wasn't tested. Converged again in cells eight times as large, in r²SCAN at the lower cutoff, 61 barriers moved by 0.10 eV (root mean square; 12% of their mean), and most where the defect rearranges the film widely. Nine more had saddles whose filled level lay over r²SCAN's conduction edge or within 0.3 eV of it, and at least four of those ionised. Even with their electrons kept at the defect, the nine fell by 25% on average (17% in HSE06 at those structures), and two by over 75%. At the same structures, 31 r²SCAN barriers differed in VASP by 0.05 eV (root mean square; 6%). Against the RPA at the same structures, 36 barriers of defects with H were on average 12% lower in r²SCAN, and 7 to 8% in HSE06 and DD-PBE0, while HISS's scattered by 12%. For 24 of bare vacancies, the root mean square difference was 5% in HSE06 and DD-PBE0, 10% in r²SCAN and 14% in HISS. ", "lab_check": "We found no measurement of single hops in a film, or of H⁻'s, so only H⁺'s long-range diffusion was tested. For H⁺ in crystalline In₂O₃, HSE06's diffusivity at 450 °C was 6 times the measured one, within our bar of 30 times, but its activation energy was 44% (0.21 eV) too high, which misses our bar of 25%. In amorphous InGaZnO₄, HSE06's diffusivity (a geometric mean of eight cells) was off from four measured ones by a factor of 12 (from the logarithms' root mean square), within the bar of 30, being about 12 times too low at 100 °C and 19 times too high at 400. Its activation energy was 54% (0.44 eV) over the slope through those four, which misses the bar of 25%, and the other methods' were 46 to 68% over. The search was widened after the first comparison, in which HSE06 had a factor of 14 and 61%. The four are from one study, by way of a later paper's figure, of films rich in H whose ratio we took to be 1:1:1, and don't lie on one line: deuterium's slope up to 200 °C is 0.89 eV, and H's from 300 °C is 1.29. In crystalline ZnO, where we set no bar as measured slopes disagree, HSE06's diffusivity at 300 °C was about 85 times two measured ones, which traps may lower. Models of films' anneals and transistors' drift that were built on like calculations have missed their tests against measurements.", "cell": {"atoms": "In36 Ga24 Zn12 O102", "side_Å": 12.99, "film's_density_g/cm³": 6.15}, "site": "cell 3, site 141, an O that was chosen at random, apart from its cell's others", "charges": [{"charge": "+1", "start": {"hydrogen_is": "a hydroxyl", "hydrogen": [{"nearest_O_Å": 0.994, "next_O_Å": 1.68, "between_those_O_Å": 2.64, "nearest_O's_metals": "Ga at 2.02 Å (5 O), In at 2.17 Å (6 O), In at 2.21 Å (6 O)", "Bader_charge_e": 0.62}]}, "search": "34 relaxations at neighbouring places, 32 NEBs and 49 saddles", "hops": [{"hop": "the proton moves to another O", "saddles_on_the_way": 2, "H_moves_Å": [2.62], "film's_change": {"furthest_move": "Zn by 0.32 Å"}, "saddle": {"its_unstable_mode_moves_most": "H", "hydrogen": [{"nearest_O_Å": 1.162, "next_O_Å": 1.31, "between_those_O_Å": 2.46, "nearest_O's_metals": "Ga at 1.91 Å (4 O), Ga at 1.97 Å (4 O), Zn at 2.01 Å (5 O)", "Bader_charge_e": 0.61}], "atoms_within_3.5_Å_of_the_moving_H_xyz": "H 0.00 0.00 0.00; O 0.19 0.51 -1.03; O -0.21 -0.79 1.03; Ga 1.94 1.04 -0.49; Zn 0.65 -1.31 -1.76; In -2.20 -0.75 0.18; O 1.83 0.92 1.39; Ga 0.45 0.05 2.64; O -0.33 2.71 0.61; Ga -1.14 1.37 -2.20; O -2.45 1.18 -0.89; O 2.55 -0.57 -1.20; O -1.58 -1.77 -1.69; Zn 0.74 -2.65 1.06; O 0.75 -3.02 -0.85; O -2.86 0.51 1.73", "imaginary_wavenumber_cm⁻¹": 771}, "end": {"hydrogen_is": "a hydroxyl", "hydrogen": [{"nearest_O_Å": 0.968, "next_O_Å": 2.14, "between_those_O_Å": 2.7, "nearest_O's_metals": "Ga at 1.97 Å (5 O), Zn at 2.24 Å (4 O), In at 2.28 Å (6 O)", "Bader_charge_e": 0.57}]}, "end_over_the_start_eV": {"r²SCAN": 0.16, "HSE06": 0.21, "DD-PBE0": 0.21, "HISS": 0.27, "HSE06, relaxed": 0.2}, "barrier_eV": {"r²SCAN": 0.65, "HSE06": 0.69, "DD-PBE0": 0.71, "HISS": 0.81, "HSE06, relaxed": 0.69}, "barrier's_range_across_methods": {"eV": 0.15, "percent_of_their_mean": 22}, "zero-point_change_eV": -0.11, "rates": {"100 °C": {"prefactor_THz": 190.0, "log10_of_the_rate_per_second": {"r²SCAN": 5.5, "HSE06": 4.9, "DD-PBE0": 4.7, "HISS": 3.4, "HSE06, relaxed": 4.9}, "range_in_decades": 2.1, "H's_rate_over_D's": 3.6}, "250 °C": {"prefactor_THz": 65.0, "log10_of_the_rate_per_second": {"r²SCAN": 7.5, "HSE06": 7.2, "DD-PBE0": 7.0, "HISS": 6.0, "HSE06, relaxed": 7.1}, "range_in_decades": 1.5, "H's_rate_over_D's": 2.5}, "400 °C": {"prefactor_THz": 39.0, "log10_of_the_rate_per_second": {"r²SCAN": 8.7, "HSE06": 8.4, "DD-PBE0": 8.3, "HISS": 7.6, "HSE06, relaxed": 8.4}, "range_in_decades": 1.2, "H's_rate_over_D's": 2.1}}}, {"hop": "the proton moves to another O", "saddles_on_the_way": 2, "at_the_highest": "H turns on its O", "H_moves_Å": [3.03], "film's_change": {"furthest_move": "O by 0.60 Å", "move_over_0.5_Å": "1 O", "bonds_made": "1 Ga–O"}, "saddle": {"its_unstable_mode_moves_most": "H", "hydrogen": [{"nearest_O_Å": 0.97, "next_O_Å": 2.01, "between_those_O_Å": 2.88, "nearest_O's_metals": "Ga at 1.88 Å (4 O), Zn at 2.04 Å (5 O)", "Bader_charge_e": 0.58}], "atoms_within_3.5_Å_of_the_moving_H_xyz": "H 0.00 0.00 0.00; O 0.06 -0.80 0.55; O -1.03 1.65 -0.48; Ga -1.92 0.07 -0.96; Ga 1.74 -0.52 1.35; O -1.08 -0.94 -2.20; O -0.55 1.21 2.35; O 2.50 0.99 0.57; Zn 0.42 -2.73 0.02; O -2.74 -0.26 0.65; Ga -0.42 2.68 1.17; O 2.33 -2.12 0.63; Ga 2.91 1.15 -1.23; In -2.12 -1.98 1.79", "imaginary_wavenumber_cm⁻¹": 282}, "end": {"hydrogen_is": "a hydroxyl", "hydrogen": [{"nearest_O_Å": 0.977, "next_O_Å": 2.22, "between_those_O_Å": 2.59, "nearest_O's_metals": "Ga at 1.93 Å (4 O), Ga at 2.09 Å (5 O), Zn at 2.16 Å (5 O)", "Bader_charge_e": 0.6}]}, "end_over_the_start_eV": {"r²SCAN": 0.21, "HSE06": 0.29, "DD-PBE0": 0.3, "HISS": 0.41, "HSE06, relaxed": 0.29}, "barrier_eV": {"r²SCAN": 0.69, "HSE06": 0.7, "DD-PBE0": 0.71, "HISS": 0.75, "HSE06, relaxed": 0.71}, "barrier's_range_across_methods": {"eV": 0.06, "percent_of_their_mean": 9}, "zero-point_change_eV": -0.02, "rates": {"100 °C": {"prefactor_THz": 14.0, "log10_of_the_rate_per_second": {"r²SCAN": 3.8, "HSE06": 3.7, "DD-PBE0": 3.6, "HISS": 3.0, "HSE06, relaxed": 3.6}, "range_in_decades": 0.9, "H's_rate_over_D's": 1.3}, "250 °C": {"prefactor_THz": 15.0, "log10_of_the_rate_per_second": {"r²SCAN": 6.5, "HSE06": 6.4, "DD-PBE0": 6.4, "HISS": 5.9, "HSE06, relaxed": 6.3}, "range_in_decades": 0.6, "H's_rate_over_D's": 1.2}, "400 °C": {"prefactor_THz": 16.0, "log10_of_the_rate_per_second": {"r²SCAN": 8.0, "HSE06": 8.0, "DD-PBE0": 7.9, "HISS": 7.5, "HSE06, relaxed": 7.9}, "range_in_decades": 0.5, "H's_rate_over_D's": 1.2}}}, {"hop": "the proton moves to another O", "saddles_on_the_way": 2, "H_moves_Å": [3.37], "film's_change": {"furthest_move": "O by 0.53 Å", "move_over_0.5_Å": "1 O"}, "saddle": {"its_unstable_mode_moves_most": "H", "hydrogen": [{"nearest_O_Å": 1.194, "next_O_Å": 1.26, "between_those_O_Å": 2.45, "nearest_O's_metals": "Ga at 1.90 Å (4 O), Ga at 1.96 Å (4 O)", "Bader_charge_e": 0.61}], "atoms_within_3.5_Å_of_the_moving_H_xyz": "H 0.00 0.00 0.00; O 0.98 -0.65 0.22; O -0.86 0.90 -0.23; Ga 1.25 -0.71 -1.66; In 0.27 1.74 1.39; O -0.51 -0.06 2.37; O -0.44 -1.12 -2.24; Ga -0.34 -1.82 1.83; Ga 2.65 -0.07 1.05; O -0.87 -2.75 0.33; Ga -0.80 2.48 -1.45; O 2.36 1.71 0.78; In -2.97 0.92 0.22; O 2.10 0.83 -2.18; O 0.27 3.31 -0.13", "imaginary_wavenumber_cm⁻¹": 934}, "end": {"hydrogen_is": "a hydroxyl", "hydrogen": [{"nearest_O_Å": 1.021, "next_O_Å": 1.58, "between_those_O_Å": 2.6, "nearest_O's_metals": "Ga at 1.94 Å (4 O), Ga at 1.96 Å (4 O)", "Bader_charge_e": 0.62}]}, "end_over_the_start_eV": {"r²SCAN": 0.33, "HSE06": 0.31, "DD-PBE0": 0.31, "HISS": 0.3, "HSE06, relaxed": 0.31}, "barrier_eV": {"r²SCAN": 0.74, "HSE06": 0.73, "DD-PBE0": 0.73, "HISS": 0.74, "HSE06, relaxed": 0.73}, "barrier's_range_across_methods": {"eV": 0.01, "percent_of_their_mean": 2}, "zero-point_change_eV": -0.09, "other_saddles_that_slow_it": [{"over_r²SCAN's_highest_eV": {"r²SCAN": -0.04, "HSE06": -0.06, "DD-PBE0": -0.07, "HISS": -0.14}, "imaginary_wavenumber_cm⁻¹": 408, "zero-point_change_eV": 0.01, "prefactor_THz": {"100 °C": 2.4, "250 °C": 2.8, "400 °C": 3.1}}], "rates": {"100 °C": {"prefactor_THz": 86.0, "log10_of_the_rate_per_second": {"r²SCAN": 2.9, "HSE06": 3.2, "DD-PBE0": 3.3, "HISS": 3.8, "HSE06, relaxed": 3.2}, "range_in_decades": 0.9, "H's_rate_over_D's": 1.5}, "250 °C": {"prefactor_THz": 35.0, "log10_of_the_rate_per_second": {"r²SCAN": 5.6, "HSE06": 5.9, "DD-PBE0": 5.9, "HISS": 6.2, "HSE06, relaxed": 5.8}, "range_in_decades": 0.6, "H's_rate_over_D's": 1.5}, "400 °C": {"prefactor_THz": 22.0, "log10_of_the_rate_per_second": {"r²SCAN": 7.1, "HSE06": 7.3, "DD-PBE0": 7.4, "HISS": 7.6, "HSE06, relaxed": 7.3}, "range_in_decades": 0.5, "H's_rate_over_D's": 1.4}}, "notes": ["Its rates, and H's over D's (in r²SCAN), count the other saddle given too, while the barrier and the prefactor beside them are those of r²SCAN's highest alone. A height over it is from single points at both saddles, as the search left them, with spin tested only at a narrow gap. Relaxed HSE06 takes HSE06's."]}], "notes": ["It also shifts to and from a neighbouring place, over less than 0.2 eV and with too low a barrier back to count as a hop."]}, {"charge": "−1", "start": {"hydrogen_is": "H on metal", "hydrogen": [{"nearest_O_Å": 2.395, "its_metals": "In at 1.83 Å (5 O), In at 1.90 Å (5 O)", "Bader_charge_e": -0.42}]}, "search": "22 relaxations at neighbouring places, 18 NEBs and 22 saddles", "hops": [{"hop": "H moves among the metals", "saddles_on_the_way": 1, "at_the_highest": "a rearrangement on the way", "H_moves_Å": [1.76], "film's_change": {"furthest_move": "O by 1.48 Å", "move_over_0.5_Å": "2 O and 1 Ga", "bonds_broken": "1 Ga–O", "bonds_made": "2 In–O, 1 Ga–O and 1 Zn–O"}, "saddle": {"its_unstable_mode_moves_most": "Ga", "hydrogen": [{"nearest_O_Å": 2.29, "its_metals": "Ga at 1.73 Å (4 O), In at 1.86 Å (5 O)", "Bader_charge_e": -0.47}], "moving_O's_metals": "In at 2.08 Å (6 O), In at 2.18 Å (5 O), In at 2.30 Å (6 O)", "atoms_within_3.5_Å_of_the_moving_O_xyz": "O 0.00 0.00 0.00; In -0.42 -1.99 0.45; In -1.02 1.31 -1.41; In 2.12 -0.45 -0.78; Ga 0.77 0.83 2.17; H 0.60 2.18 -1.12; O 2.25 0.14 1.36; O 1.68 -2.47 -0.23; O -1.07 -2.37 -1.61; O -1.62 2.69 0.15; O -0.21 2.34 2.35; O -0.18 0.23 -3.32; O -2.03 -2.01 1.83; O 0.66 -2.47 2.28; O 2.51 1.30 -2.03", "imaginary_wavenumber_cm⁻¹": 129}, "end": {"hydrogen_is": "H on metal", "hydrogen": [{"nearest_O_Å": 2.304, "its_metals": "Ga at 1.71 Å (4 O), In at 1.89 Å (5 O)", "Bader_charge_e": -0.47}]}, "end_over_the_start_eV": {"r²SCAN": 0.33, "HSE06": 0.47, "DD-PBE0": 0.48, "HISS": 0.63, "HSE06, relaxed": 0.46}, "barrier_eV": {"r²SCAN": 0.55, "HSE06": 0.78, "DD-PBE0": 0.81, "HISS": 1.09, "HSE06, relaxed": 0.77}, "barrier's_range_across_methods": {"eV": 0.53, "percent_of_their_mean": 67}, "zero-point_change_eV": -0.06, "rates": {"100 °C": {"prefactor_THz": 13.0, "log10_of_the_rate_per_second": {"r²SCAN": 5.6, "HSE06": 2.6, "DD-PBE0": 2.1, "HISS": -1.6, "HSE06, relaxed": 2.7}, "range_in_decades": 7.2, "H's_rate_over_D's": 0.9}, "250 °C": {"prefactor_THz": 10.0, "log10_of_the_rate_per_second": {"r²SCAN": 7.7, "HSE06": 5.5, "DD-PBE0": 5.2, "HISS": 2.5, "HSE06, relaxed": 5.6}, "range_in_decades": 5.1, "H's_rate_over_D's": 0.9}, "400 °C": {"prefactor_THz": 9.5, "log10_of_the_rate_per_second": {"r²SCAN": 8.8, "HSE06": 7.1, "DD-PBE0": 6.9, "HISS": 4.8, "HSE06, relaxed": 7.2}, "range_in_decades": 4.0, "H's_rate_over_D's": 0.9}}}, {"hop": "from H on metal to a hydroxyl", "saddles_on_the_way": 1, "H_moves_Å": [3.55], "film's_change": {"furthest_move": "In by 0.38 Å"}, "saddle": {"its_unstable_mode_moves_most": "H", "hydrogen": [{"nearest_O_Å": 1.441, "next_O_Å": 2.58, "between_those_O_Å": 2.81, "nearest_O's_metals": "Ga at 1.86 Å (4 O), In at 2.07 Å (6 O)", "its_metals": "In at 1.93 Å (4 O), In at 2.12 Å (5 O)", "Bader_charge_e": -0.13}], "atoms_within_3.5_Å_of_the_moving_H_xyz": "H 0.00 0.00 0.00; O -0.80 -0.31 1.16; In -1.01 1.06 -1.26; In 1.98 -0.56 -0.51; Ga 0.34 0.38 2.46; In -0.47 -2.33 0.87; O 1.95 -0.07 1.67; O -1.48 2.36 0.39; O -1.08 -2.55 -1.23; O 1.60 -2.61 0.11; O -0.22 0.02 -3.13; O 2.37 1.25 -1.77; O -2.79 0.09 -1.89; Zn 0.29 3.21 1.26; O -0.25 2.07 2.77; Zn -0.04 -1.99 -2.84", "imaginary_wavenumber_cm⁻¹": 1213}, "end": {"hydrogen_is": "a hydroxyl", "hydrogen": [{"nearest_O_Å": 0.973, "next_O_Å": 2.17, "between_those_O_Å": 2.62, "nearest_O's_metals": "Ga at 1.96 Å (4 O), In at 2.17 Å (6 O)", "Bader_charge_e": 0.59}], "trapped_electrons": {"of_the_highest_filled_level": "In with 4 O has 20% (and gains 0.53 e), In with 5 O has 17% (and gains 0.50 e)", "closest_of_those_metals": "In–In at 3.12 Å, against 3.69 in the perfect film"}}, "end_over_the_start_eV": {"r²SCAN": -0.37, "HSE06": -0.45, "DD-PBE0": -0.43, "HISS": -0.29, "HSE06, relaxed": -0.46}, "barrier_eV": {"r²SCAN": 0.79, "HSE06": 0.79, "DD-PBE0": 0.82, "HISS": 0.95, "HSE06, relaxed": 0.8}, "barrier's_range_across_methods": {"eV": 0.17, "percent_of_their_mean": 20}, "zero-point_change_eV": -0.04, "rates": {"100 °C": {"prefactor_THz": 80.0, "log10_of_the_rate_per_second": {"r²SCAN": 3.3, "HSE06": 3.2, "DD-PBE0": 2.9, "HISS": 1.0, "HSE06, relaxed": 3.1}, "range_in_decades": 2.3, "H's_rate_over_D's": 3.3}, "250 °C": {"prefactor_THz": 34.0, "log10_of_the_rate_per_second": {"r²SCAN": 6.0, "HSE06": 5.9, "DD-PBE0": 5.7, "HISS": 4.3, "HSE06, relaxed": 5.8}, "range_in_decades": 1.6, "H's_rate_over_D's": 2.0}, "400 °C": {"prefactor_THz": 25.0, "log10_of_the_rate_per_second": {"r²SCAN": 7.5, "HSE06": 7.5, "DD-PBE0": 7.3, "HISS": 6.3, "HSE06, relaxed": 7.4}, "range_in_decades": 1.3, "H's_rate_over_D's": 1.7}}, "notes": ["At the end, in r²SCAN, the highest filled level lies over the conduction edge or within 0.3 eV of it, so in a larger cell the band may take its electrons."]}]}], "note_on_the_runs": "A run of rough relaxations has up to four, with the time of all and the steps of the longest.", "run_times": ["rough r²SCAN relaxations of a search, in our DFT code, 16 runs (175 atoms): 53 to 507 s each on 8 vCPUs (AMD EPYC).", "rough r²SCAN bands, with their saddles and descents, in our DFT code, 50 runs (175 atoms): 210 to 2,478 s each on 8 vCPUs (AMD EPYC, Intel Xeon).", "r²SCAN saddle search and single point, in our DFT code, 5 runs (175 atoms): 361 to 2,205 s each on 8 vCPUs (Intel Xeon).", "single points in HSE06, DD-PBE0, HISS, with the search for lower states, in our DFT code, 4 runs (175 atoms): 40 to 43 s each on one H100.", "HSE06 saddle search and single point, in our DFT code, 2 runs (175 atoms): 34 s each on one H100.", "r²SCAN relaxation and single point, in our DFT code, 5 runs (175 atoms): 542 to 1,756 s each on 8 vCPUs (Intel Xeon).", "single points in HSE06, DD-PBE0, HISS, with the search for lower states, in our DFT code, 6 runs (175 atoms): 655 to 2,084 s each on 16 vCPUs (AMD EPYC, Intel Xeon).", "HSE06 relaxation and single point, in our DFT code, 4 runs (175 atoms): 370 to 1,225 s each on 16 vCPUs (AMD EPYC, Intel Xeon).", "the whole cell's rough r²SCAN force constants, by finite differences, in our DFT code, 7 runs (175 atoms): 12,831 to 14,876 s each on 4 vCPUs (AMD EPYC).", "HSE06 saddle search and single point, in our DFT code, 3 runs (175 atoms): 703 to 2,044 s each on 16 vCPUs (AMD EPYC, Intel Xeon).", "HSE06 relaxation and single point, in our DFT code (175 atoms): 25 s on one H100.", "the whole cell's rough r²SCAN force constants, by finite differences, in our DFT code (175 atoms): 200 s on one H100.", "single points in r²SCAN, HSE06, DD-PBE0, HISS, with the search for lower states, in our DFT code, 2 runs (175 atoms): 44 to 61 s each on one H100."]}